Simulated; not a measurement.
{"formula": "Na2AgSb", "space_group": "Cmcm", "property": "lattice thermal conductivity", "of": {"temperature_K": 600}, "method": {"name": "the phonons' Boltzmann equation with three-phonon, four-phonon and isotope scattering, and wave-like tunnelling between branches, on forces from r²SCAN+rVV10", "program": "The DFT code, phono3py 4.13 and FourPhonon 1.3, with our own scripts for the force constants", "known_error": "In our tests near 300 K, some in PBEsol, crystals that were too anharmonic for this method or had imaginary modes came out at 0.3 to 4 times the measured value."}, "notes": ["Wavevectors q are in the reciprocal axes of the conventional cell.", "The values leave out spin–orbit coupling.", "The remaining notes are on the crystal's structure and ground state.", "Without spin–orbit coupling, a narrow gap in r²SCAN+rVV10 of a compound of Sb, Te, Hg or Tl can be too wide as well as too narrow."], "caution": "Some of these results are doubtful; see the notes after them.", "values": {"conductivity_W_per_m_K": null}, "structure": {"cell": {"a": 9.162, "b": 7.866, "c": 5.701}, "sites": [["Na", "8g", 0.1776, 0.3509, 0.25], ["Ag", "4a", 0, 0, 0], ["Sb", "4c", 0, 0.7084, 0.25]], "relaxed_in": "r²SCAN+rVV10", "starting_structure": "a measured one from the Crystallography Open Database"}, "ground_state": {"method": "r²SCAN+rVV10", "program": "dft", "energy_above_hull_meV_per_atom": 0, "magnetic_order": "none"}, "notes_on_the_results": {"notes": ["The conductivity isn't settled, since in displacements as large as thermal motion's at 600 K the cubic forces are 36.5% of the harmonic ones, and we trust force constants of the lattice at rest only up to 30%. The fitted force constants give no imaginary phonon.", "Its phonons' widths are on average 9.2% of their frequencies, where we trust this perturbation theory only up to 8%. Without four-phonon scattering, whose calculated rates are unsure once they are so high, the mean width would be 6.0%. The solution itself came to 0.71 W/(m K), as a mean over directions. That and the figures below may be far off, and count as no values. In our tests, crystals that were too anharmonic mostly came out at 0.4 to 0.9 times their measured conductivities, but CuI at 4 times. The force constants were fitted to the forces in 140 randomly displaced supercells, with Born charges found by perturbation theory with r²SCAN.", "By direction, the solution came to 0.58 W/(m K) along a, 0.63 along b and 0.92 along c.", "The heat capacity is 1.60 MJ/(m³ K). In displacements as large as classical thermal motion's, the cubic forces are 37% of the harmonic ones. The strongest bonds set that figure, which says little of a loosely held atom. Over all the modes, most of which carry little heat, the phonons' widths are on average 9.2% of their frequencies, and would be 6.0% without four-phonon scattering. Four-phonon collisions make 22% of the scattering of those that carry the heat.", "Half of the heat is carried by phonons below 31 cm⁻¹, and nine tenths below 95, in a spectrum that reaches 217. Half is carried by free paths of over 9.6 nm, in modes that hold 0.83% of the heat capacity. Half is carried by phonons that are faster than 1.8 km/s, and half by those that live longer than 4.9 ps. These medians follow whichever modes still carry the heat, so more scattering can raise them.", "By frequency, in steps of 20 cm⁻¹ from zero, the shares of the heat are 28, 38, 14, 7, 4, 2 and 2%, with 5% above 140. By branch, counted from the lowest at each wavevector, the first 6 carry 24, 28, 23, 1, 4 and 4%, and the other 18 together 15%.", "These are the 8 modes with the largest shares of the heat on this mesh of 1,386 wavevectors, each with its number of equivalent wavevectors, its frequency, speed and lifetime, and their joint share: branch 3 at q = (0, 1/9, 0), ×2, 17 cm⁻¹, 3.4 km/s, 29 ps, 2.9%; branch 2 at q = (1/7, 1/9, 0), ×4, 16 cm⁻¹, 2.2 km/s, 34 ps, 2.6%; branch 2 at q = (1/7, 1/9, 1/11), ×8, 20 cm⁻¹, 2.5 km/s, 14 ps, 2.4%; branch 3 at q = (1/7, 1/9, 1/11), ×8, 29 cm⁻¹, 3.2 km/s, 7.7 ps, 2.4%; branch 3 at q = (1/7, 0, 0), ×2, 18 cm⁻¹, 3.3 km/s, 21 ps, 2.2%; branch 3 at q = (0, 1/9, 1/11), ×4, 27 cm⁻¹, 3.5 km/s, 10 ps, 2.1%; branch 2 at q = (0, 1/9, 0), ×2, 11 cm⁻¹, 2.3 km/s, 38 ps, 1.8%; branch 2 at q = (0, 0, 1/11), ×2, 13 cm⁻¹, 2.3 km/s, 32 ps, 1.7%. The modes nearest Γ also stand for the longer waves that the mesh misses, so their shares, and those of the lowest frequencies, depend on the mesh. The four-phonon rates are sampled at random, so the lifetime and share of a mode that is scattered mostly that way can be far off.", "It would be 25% higher without four-phonon scattering, the same with one isotope of each element, and the same by relaxation times. Tunnelling between modes gives 20% of it, or 0.14 W/(m K), which is left out of the shares of the heat above. Our own correction for the longest sound waves, which phono3py's mesh samples poorly, gives 10% of the conductivity. In grains of 100 nm, whose walls scatter every phonon, it is 0.61 W/(m K), or 86% as much. That includes 0.14 W/(m K) of tunnelling, which was calculated again with the walls' scattering added to the modes' widths. Of the heat in those grains, tunnelling aside, half is carried below 35 cm⁻¹ and nine tenths below 108, and the lowest three branches carry 71%. With tunnelling, the conductivity within such a grain is 0.49 W/(m K) along a, 0.51 along b and 0.83 along c. Tunnelling isn't calculated again for the mean values without four-phonon scattering and with one isotope of each element, but is held at 0.14 W/(m K).", "By the fitted force constants, the lowest optical mode at Γ is 49 cm⁻¹, with 77% of its kinetic energy on Ag and 18% on Sb; and the lowest mode of the waves that double the cell, at the zone-boundary point q = (1, 0, 0), is 35 cm⁻¹, moving the atoms mostly along c, with 79% of its kinetic energy on Ag and 19% on Sb. Under 40 cm⁻¹ the fit can be off by tens of cm⁻¹, and can hide a weak instability. A mode can be low because its atoms are heavy, so these shares needn't show which atom is held most loosely.", "At 600 K its phonons are strongly damped. Heat then also shifts their frequencies, which is left out, and can change the value by a third or more.", "A separate calculation of its harmonic spectrum, by frozen waves, found no imaginary mode at its own wavevectors.", "The remaining notes are on the crystal's structure and ground state.", "Learned potentials relaxed some other structures of this formula and put them higher, and DFT didn't calculate them, so one may still be lower."]}, "run_times": {"this_property": ["Drawing of randomly displaced supercells: 1 s on 4 vCPUs (AMD EPYC).", "r²SCAN+rVV10 single point, 100 runs: from 6 s (32 atoms, 2×2×2 k-mesh) to 21 s (40 atoms, 16 k-points) on 16 vCPUs (AMD EPYC), summing to 17 min.", "r²SCAN+rVV10 single point, 44 runs: from 14 s (24 atoms, 2×2×2 k-mesh) to 23 s (32 atoms, 6 k-points) on 4 vCPUs (AMD EPYC), summing to 13 min.", "r²SCAN DFPT permittivity and Born charges with their ground state (8 atoms, 120 k-points, 9×9×9 k-mesh for the density and further k-points of its own for the field's response): 2.1 min on 16 vCPUs (AMD EPYC).", "phono3py and FourPhonon, phonon Boltzmann transport with three-phonon scattering and randomly sampled four-phonon processes, after a fit of force constants to given forces (8 atoms, 1,386 three-phonon q-points): 6.5 min on 16 vCPUs (AMD EPYC).", "Together these used 7.8 vCPU-hours."]}}